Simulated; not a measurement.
{"formula": "HfZr14Nb", "space_group": "Amm2", "property": "electric field gradients and quadrupole couplings", "method": {"name": "r²SCAN", "program": "dft", "known_error": "In our tests on 74 crystals, 83 quadrupole couplings of various elements lay typically 10% from the measured ones, and within 25% four times in five, though small ones can be far off."}, "notes": ["The gradients are for atoms at rest. Vzz is the tensor's principal value of largest size. A coupling is the size of eQVzz/h, for the isotope's tabulated quadrupole moment Q (Stone, IAEA, INDC(NDS)-0833, 2021). A site's number counts its element's sites in the structure's order.", "Spin–orbit coupling is left out, which can move the gradients at and beside Hf. In our tests it moved some heavy elements' by next to nothing, and Bi's in Bi₂Se₃ by over half."], "caution": "The crystal's structure or ground state is in some doubt; see the notes after the results.", "values": {"sites": {"Hf": {"Vzz_1e21_V_per_m2": 11.4, "asymmetry": 0.42, "isotope": "177Hf", "quadrupole_coupling_size_MHz": 926, "highest_NQR_line_MHz": 195}, "Zr1": {"Vzz_1e21_V_per_m2": 3.87, "asymmetry": 0.28, "isotope": "91Zr", "quadrupole_coupling_size_MHz": 16.5, "highest_NQR_line_MHz": 4.86}, "Zr2": {"Vzz_1e21_V_per_m2": 2.88, "asymmetry": 0.11, "isotope": "91Zr", "quadrupole_coupling_size_MHz": 12.3, "highest_NQR_line_MHz": 3.67}, "Zr3": {"Vzz_1e21_V_per_m2": 4.45, "asymmetry": 0.02, "isotope": "91Zr", "quadrupole_coupling_size_MHz": 18.9, "highest_NQR_line_MHz": 5.68}, "Zr4": {"Vzz_1e21_V_per_m2": 3.28, "asymmetry": 0.41, "isotope": "91Zr", "quadrupole_coupling_size_MHz": 14.0, "highest_NQR_line_MHz": 4.06}, "Zr5": {"Vzz_1e21_V_per_m2": 6.02, "asymmetry": 0.32, "isotope": "91Zr", "quadrupole_coupling_size_MHz": 25.6, "highest_NQR_line_MHz": 7.54}, "Zr6": {"Vzz_1e21_V_per_m2": 4.13, "asymmetry": 0.19, "isotope": "91Zr", "quadrupole_coupling_size_MHz": 17.6, "highest_NQR_line_MHz": 5.23}, "Zr7": {"Vzz_1e21_V_per_m2": 3.09, "asymmetry": 0.5, "isotope": "91Zr", "quadrupole_coupling_size_MHz": 13.1, "highest_NQR_line_MHz": 3.77}, "Nb": {"Vzz_1e21_V_per_m2": 4.03, "asymmetry": 0.04, "Vzz_axis": "along a", "isotope": "93Nb", "quadrupole_coupling_size_MHz": 31.2, "highest_NQR_line_MHz": 5.2}}}, "structure": {"cell": {"a": 10.288, "b": 6.437, "c": 11.15}, "sites": [["Hf", "2a", 0, 0, 0], ["Zr", "2b", 0.5, 0, 0.0023], ["Zr", "2b", 0.5, 0, 0.5019], ["Zr", "4c", 0.2499, 0, 0.8358], ["Zr", "4c", 0.2465, 0, 0.3372], ["Zr", "4d", 0, 0.2526, 0.2526], ["Zr", "4e", 0.5, 0.2502, 0.7509], ["Zr", "8f", 0.2454, 0.247, 0.5839], ["Nb", "2a", 0, 0, 0.5005]], "relaxed_in": "r²SCAN", "starting_structure": "a calculated one from the Alexandria database"}, "ground_state": {"method": "r²SCAN", "program": "dft", "energy_above_hull_meV_per_atom": 60, "magnetic_order": "none"}, "notes_on_the_results": {"notes": ["By Löwdin's projections, Nb's d orbitals hold 4.35 electrons, and dxy + dx²−y² − (dxz + dyz)/2 − dz² is +0.05, with z along the axis of Vzz. These counts move charge from anions to cations, so they compare only between sites with like neighbours, and to about 0.03 electron. A positive imbalance makes Vzz more positive, but uneven p orbitals, which aren't counted, often outweigh it.", "At Hf, Zr1, Zr2, Zr3, Zr4, Zr5, Zr6 and Zr7, a coarser mesh of k-points may change the gradient by up to a quarter, or by 0.04 × 10²¹ V/m² where it is small.", "The remaining notes are on the crystal's structure and ground state.", "The crystal's relaxation moved far from the starting structure."]}, "run_times": {"this_property": ["r²SCAN single point with electric field gradients, 2 runs (16 atoms): 23 s (256 k-points) and 40 s (480 k-points) on 16 vCPUs (AMD EPYC).", "r²SCAN single point (16 atoms, 576 k-points): 92 s on 16 vCPUs (Intel Xeon).", "Together these used 41 vCPU-minutes."]}}